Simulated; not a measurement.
{"formula": "Y3Ag2Zn4", "space_group": "C2/m", "property": "plasma frequency and Fermi velocity", "method": {"name": "r²SCAN", "program": "The DFT code and BoltzTraP2 26.3.1", "known_error": "In our tests on 28 metals, its plasma frequencies missed the measured ones by 13% in the median and were mostly too high, most of all in the magnets Fe and FeSn, at 1.7 and 2.6 times the measured."}, "notes": ["BoltzTraP2 interpolated the bands from 6463 irreducible k-points. The sums over the Fermi surface are at 300 K, without spin–orbit coupling. The plasma frequency is Drude's, unscreened. All electrons are taken to have one mean free path λ, which isn't calculated. Correlations that make electrons heavier are left out."], "structure": {"cell": {"a": 10.579, "b": 4.494, "c": 8.561, "beta": 113.65}, "sites": [["Y", "2a", 0, 0, 0], ["Y", "4i", 0.3294, 0, 0.3351], ["Ag", "4i", 0.3929, 0, 0.727], ["Zn", "4i", 0.0448, 0, 0.3848], ["Zn", "4i", 0.2727, 0, 0.9459]], "relaxed_in": "r²SCAN", "starting_structure": "a calculated one from the Alexandria database"}, "values": {"plasma_frequency_eV": 4.45, "rms_fermi_velocity_1e5_m_per_s": 4.77, "resistivity_times_mean_free_path_1e-16_ohm_m2": 13.0, "lowest_plasma_frequency_eV": 4.28, "highest_plasma_frequency_eV": 4.55, "resistivity_times_mean_free_path_along_best_axis_1e-16_ohm_m2": 12.1, "resistivity_times_mean_free_path_along_worst_axis_1e-16_ohm_m2": 13.8}, "ground_state": {"method": "r²SCAN", "program": "dft", "energy_above_hull_meV_per_atom": 33, "magnetic_order": "none"}, "notes_on_the_results": {"notes": ["The plasma frequency is 4.55 eV along b, 4.51 normal to the ab plane and 4.28 along a, with a root mean square of 4.45. On their own k-mesh, these sums have 0.69 states per eV and atom at the Fermi level.", "The resistivity times λ is 12.1 × 10⁻¹⁶ Ω m² at 17° from [101], 13.1 along b and 13.8 at 4° from [10−1], with a harmonic mean of 13.0."]}, "run_times": {"this_property": ["r²SCAN single point with band energies, 14 runs (9 atoms, 240 k-points): from 11 s (bands at 134 k-points) to 35 s (bands at 1,292 k-points) on 16 vCPUs (AMD EPYC), summing to 5.6 min.", "BoltzTraP2, band interpolation and Boltzmann transport, 4 runs (9 atoms, 8 bands): from 6 s (134 irreducible k-points) to 45 s (2,378 irreducible k-points) on 4 vCPUs (AMD EPYC), summing to 70 s.", "BoltzTraP2, band interpolation and Boltzmann transport (9 atoms, 8 bands, 6,463 irreducible k-points): 1.9 min on 32 vCPUs (AMD EPYC).", "Together these used 2.6 vCPU-hours."]}}